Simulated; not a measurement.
{"material": "amorphous Mg₀.₉B₀.₁O₁.₀₅ on GaN", "family": "amorphous insulators on GaN and silicon carbide", "design": {"channel": "GaN", "host": "Mg", "guest": "B", "share": 0.1, "nitrogen": 0}, "what": "one cell of amorphous Mg₀.₉B₀.₁O₁.₀₅", "formula": "Mg58B6O67", "method": "Quenched from the melt with the learned potential PET-MAD, which also gave the vibrations, and relaxed with its cell in r²SCAN (our DFT code). The gap with vibrations is from one snapshot, so its difference from the gap at rest is noisy. A gap is at Γ. It passes over one filled level for every 20 anions, and up to as many empty ones that are spread over fewer than ten atoms. The optical permittivity is from r²SCAN in VASP.", "check_against_measurements": {"summary": "Barriers for holes were compared with 18 photoemission values from three groups, mostly of simple oxides on GaN. A change of insulator within one group's values was 0.63 eV off, against 1.03 eV for predicting no change, but among the metal oxides alone it was hardly better than predicting no change. Barriers for electrons failed the same check (1.6 eV off, no better than no change), and oxynitrides, the interface's own dipole and the other properties are unchecked.", "properties": {"barrier for holes": {"bar": "missed, with an error in a change of 0.63 eV, where 0.5 was allowed and predicting no change gives 1.03", "least_change_taken_as_resolved": "0.65 eV"}}, "failed": {"barrier for electrons": "an error in a change of 1.63 eV, against a bar of 0.50 and 1.60 for predicting no change"}}, "known_limit": "Against 12 measured cases on GaN and SiC, ten of this method's conduction edges were within about 0.8 eV, as often high as low. MgO's was about 3 eV too low, and that of an oxide of Al and Ti 1.5 eV too high. So a change in the barrier for electrons between insulators was no better than predicting none.", "caveats": ["By our own rule, a cell is partly crystallised if its cations' strongest Bragg peak is over half a perfect crystal's. Glassy ones have 0.15 to 0.4 of it, and some lie between.", "The hybrid's gaps of these glasses can miss those of real films by about 2 eV either way. Silica's is 9.9 eV against a measured 8.9 (Afanas'ev and Stesmans, 2000), and MgO's barriers on GaN are 2.3 eV for holes and 0.1 for electrons, against a measured 1.2 and 2.8 (Supardan and colleagues, 2019)."], "quench_ps": 14.7, "partly_crystallised": false, "density_g_cm3": 2.808, "optical_permittivity_zz": 2.787, "gap_ev": {"r2scan": 3.486, "hse06": 4.444, "dielectric_dependent_pbe0": 6.2, "dielectric_dependent_pbe0_with_vibrations": 5.95}, "cations": {"B": {"anions_around": 3.0, "median_bond_angstrom": 1.377}, "Mg": {"anions_around": 4.5, "median_bond_angstrom": 2.013}}, "largest_force_left_ev_angstrom": 0.018, "structure_from_learned_potential": {"lattice_angstrom": [[11.482, 0.0, 0.0], [0.0, 11.482, 0.0], [0.0, 0.0, 11.482]], "sites_fractional": [["Mg", 0.1256, 0.0315, 0.82], ["O", 0.4477, 0.9216, 0.4481], ["O", 0.3871, 0.5085, 0.9224], ["Mg", 0.8087, 0.635, 0.8043], ["Mg", 0.1001, 0.8354, 0.6434], ["Mg", 0.5766, 0.0353, 0.3956], ["O", 0.3821, 0.2734, 0.7138], ["O", 0.3468, 0.3555, 0.4713], ["Mg", 0.8235, 0.1406, 0.3151], ["O", 0.3284, 0.1181, 0.5378], ["B", 0.766, 0.6393, 0.3795], ["Mg", 0.4601, 0.4805, 0.5014], ["O", 0.5683, 0.8914, 0.0019], ["B", 0.2492, 0.2955, 0.4562], ["Mg", 0.7877, 0.9929, 0.8708], ["O", 0.9266, 0.1895, 0.6517], ["Mg", 0.8585, 0.4376, 0.3188], ["Mg", 0.6236, 0.415, 0.6749], ["O", 0.4902, 0.1664, 0.3303], ["Mg", 0.2802, 0.6672, 0.4763], ["Mg", 0.3306, 0.101, 0.3707], ["Mg", 0.9526, 0.6398, 0.0755], ["O", 0.0088, 0.8121, 0.5026], ["Mg", 0.3107, 0.1204, 0.9335], ["O", 0.7483, 0.7571, 0.3929], ["O", 0.9436, 0.3655, 0.5396], ["Mg", 0.211, 0.8019, 0.9607], ["O", 0.381, 0.3387, 0.1578], ["O", 0.7145, 0.9909, 0.2922], ["O", 0.3387, 0.1193, 0.1021], ["O", 0.7174, 0.562, 0.6779], ["O", 0.8513, 0.1581, 0.1477], ["O", 0.4426, 0.6355, 0.4351], ["O", 0.594, 0.0997, 0.555], ["O", 0.1479, 0.5561, 0.486], ["Mg", 0.6867, 0.8197, 0.2399], ["O", 0.1872, 0.1893, 0.8294], ["Mg", 0.7476, 0.2991, 0.14], ["Mg", 0.473, 0.7778, 0.0839], ["Mg", 0.1927, 0.6965, 0.1624], ["Mg", 0.2352, 0.9861, 0.1145], ["O", 0.4654, 0.5331, 0.6706], ["B", 0.4657, 0.2506, 0.796], ["Mg", 0.5158, 0.973, 0.8595], ["O", 0.2226, 0.9753, 0.315], ["O", 0.1183, 0.7756, 0.8056], ["O", 0.9307, 0.5735, 0.915], ["O", 0.8575, 0.5793, 0.4332], ["O", 0.7519, 0.3, 0.3151], ["Mg", 0.5406, 0.9496, 0.6247], ["O", 0.2305, 0.9684, 0.936], ["Mg", 0.1004, 0.4474, 0.6112], ["Mg", 0.7074, 0.7913, 0.9707], ["O", 0.1609, 0.3564, 0.0571], ["Mg", 0.0411, 0.2737, 0.4237], ["Mg", 0.4749, 0.193, 0.1609], ["O", 0.976, 0.5778, 0.6627], ["O", 0.1282, 0.0073, 0.6488], ["Mg", 0.0636, 0.0536, 0.2846], ["O", 0.8061, 0.9357, 0.0294], ["O", 0.6048, 0.7892, 0.6081], ["Mg", 0.7508, 0.8543, 0.6713], ["O", 0.2228, 0.7291, 0.3281], ["O", 0.8328, 0.8094, 0.8176], ["Mg", 0.9786, 0.8498, 0.8953], ["O", 0.2549, 0.7919, 0.5882], ["O", 0.1062, 0.1067, 0.134], ["O", 0.9665, 0.0339, 0.879], ["Mg", 0.3507, 0.4462, 0.7566], ["Mg", 0.7156, 0.0486, 0.1176], ["O", 0.9722, 0.9059, 0.2866], ["O", 0.1726, 0.4589, 0.7733], ["Mg", 0.6377, 0.2465, 0.9287], ["Mg", 0.1493, 0.5175, 0.3205], ["O", 0.6556, 0.9693, 0.7578], ["Mg", 0.0278, 0.418, 0.1434], ["O", 0.5206, 0.7874, 0.2616], ["Mg", 0.5796, 0.6546, 0.7125], ["Mg", 0.9798, 0.0533, 0.5671], ["Mg", 0.8395, 0.4966, 0.5923], ["Mg", 0.2339, 0.1838, 0.662], ["Mg", 0.9156, 0.8633, 0.1361], ["Mg", 0.4647, 0.2221, 0.5522], ["O", 0.5487, 0.3356, 0.8124], ["O", 0.572, 0.3549, 0.5278], ["O", 0.2359, 0.6203, 0.0029], ["O", 0.4051, 0.9364, 0.7255], ["Mg", 0.1232, 0.3342, 0.8922], ["O", 0.0725, 0.581, 0.1801], ["O", 0.4973, 0.435, 0.3011], ["O", 0.3686, 0.7171, 0.882], ["B", 0.3328, 0.6165, 0.9323], ["Mg", 0.7136, 0.567, 0.1342], ["O", 0.6956, 0.575, 0.3084], ["Mg", 0.3121, 0.9556, 0.5731], ["Mg", 0.2238, 0.2352, 0.1633], ["Mg", 0.5935, 0.3102, 0.3691], ["O", 0.7505, 0.1575, 0.8386], ["Mg", 0.9098, 0.1913, 0.8181], ["Mg", 0.3541, 0.846, 0.2989], ["O", 0.0441, 0.7923, 0.0455], ["Mg", 0.8642, 0.8871, 0.4251], ["O", 0.9689, 0.1219, 0.4075], ["O", 0.8596, 0.4607, 0.1378], ["O", 0.2169, 0.2382, 0.3512], ["O", 0.306, 0.8235, 0.1206], ["O", 0.0256, 0.3908, 0.3088], ["O", 0.6499, 0.6536, 0.8787], ["O", 0.9599, 0.2952, 0.9374], ["O", 0.6226, 0.1869, 0.0876], ["Mg", 0.0028, 0.645, 0.5079], ["B", 0.3968, 0.4234, 0.2407], ["B", 0.8822, 0.2944, 0.615], ["O", 0.4686, 0.1528, 0.8666], ["Mg", 0.9741, 0.1385, 0.0362], ["O", 0.312, 0.5107, 0.2393], ["O", 0.8286, 0.9724, 0.5743], ["Mg", 0.541, 0.7712, 0.4521], ["Mg", 0.0674, 0.5996, 0.8077], ["O", 0.545, 0.6107, 0.1021], ["O", 0.1635, 0.2942, 0.5449], ["O", 0.7817, 0.3339, 0.6599], ["O", 0.6886, 0.407, 0.0003], ["Mg", 0.3206, 0.7932, 0.7426], ["Mg", 0.7248, 0.1086, 0.6632], ["O", 0.7962, 0.7241, 0.1242], ["Mg", 0.5091, 0.6076, 0.2745], ["Mg", 0.5641, 0.5235, 0.9529], ["Mg", 0.8542, 0.4276, 0.9614], ["Mg", 0.2872, 0.4637, 0.0689], ["Mg", 0.1107, 0.8446, 0.3679]]}, "structure_after_r2scan": {"lattice_angstrom": [[11.333, 0.056, -0.079], [0.056, 11.586, -0.07], [-0.079, -0.07, 11.471]], "sites_fractional": [["Mg", 0.1227, 0.0341, 0.8184], ["O", 0.4491, 0.9204, 0.4472], ["O", 0.3845, 0.507, 0.92], ["Mg", 0.8076, 0.6336, 0.8027], ["Mg", 0.0945, 0.8378, 0.6414], ["Mg", 0.5777, 0.0333, 0.3975], ["O", 0.38, 0.2726, 0.7127], ["O", 0.351, 0.3522, 0.4741], ["Mg", 0.8242, 0.142, 0.3146], ["O", 0.3278, 0.1177, 0.5371], ["B", 0.767, 0.6401, 0.3773], ["Mg", 0.4657, 0.4778, 0.5012], ["O", 0.5648, 0.886, 0.9999], ["B", 0.2509, 0.295, 0.4564], ["Mg", 0.7867, 0.9939, 0.8725], ["O", 0.8987, 0.1861, 0.6462], ["Mg", 0.8577, 0.4413, 0.316], ["Mg", 0.6283, 0.4199, 0.6826], ["O", 0.4934, 0.1659, 0.3336], ["Mg", 0.2844, 0.6693, 0.4778], ["Mg", 0.3311, 0.1012, 0.3702], ["Mg", 0.9513, 0.6375, 0.0735], ["O", 0.0083, 0.8103, 0.4979], ["Mg", 0.3109, 0.1186, 0.9347], ["O", 0.7463, 0.7571, 0.3911], ["O", 0.9339, 0.3621, 0.5414], ["Mg", 0.2105, 0.8011, 0.9631], ["O", 0.3855, 0.3377, 0.1577], ["O", 0.7151, 0.99, 0.2922], ["O", 0.3416, 0.117, 0.1037], ["O", 0.716, 0.5699, 0.6692], ["O", 0.8548, 0.156, 0.1486], ["O", 0.4482, 0.6336, 0.437], ["O", 0.5932, 0.0966, 0.5573], ["O", 0.1544, 0.5558, 0.4856], ["Mg", 0.6847, 0.8194, 0.2368], ["O", 0.1868, 0.1888, 0.8293], ["Mg", 0.7509, 0.2988, 0.1384], ["Mg", 0.4713, 0.7736, 0.0824], ["Mg", 0.19, 0.6978, 0.162], ["Mg", 0.2364, 0.9863, 0.114], ["O", 0.4665, 0.5288, 0.6707], ["B", 0.4645, 0.2513, 0.7961], ["Mg", 0.5162, 0.9736, 0.8598], ["O", 0.2237, 0.975, 0.3147], ["O", 0.1181, 0.7787, 0.8042], ["O", 0.9309, 0.5706, 0.9128], ["O", 0.8609, 0.5818, 0.4316], ["O", 0.7562, 0.3015, 0.3136], ["Mg", 0.5371, 0.9479, 0.6243], ["O", 0.2299, 0.9666, 0.934], ["Mg", 0.1046, 0.4513, 0.6105], ["Mg", 0.7073, 0.7899, 0.9668], ["O", 0.1637, 0.3565, 0.0572], ["Mg", 0.0375, 0.2763, 0.4233], ["Mg", 0.4778, 0.1918, 0.1641], ["O", 0.9825, 0.5831, 0.6591], ["O", 0.1236, 0.0094, 0.6473], ["Mg", 0.0635, 0.0548, 0.2824], ["O", 0.806, 0.9342, 0.0285], ["O", 0.6018, 0.7893, 0.6086], ["Mg", 0.7512, 0.8489, 0.671], ["O", 0.2245, 0.7298, 0.3283], ["O", 0.8329, 0.8049, 0.8187], ["Mg", 0.9786, 0.8519, 0.8961], ["O", 0.2528, 0.7951, 0.5884], ["O", 0.1082, 0.1074, 0.1329], ["O", 0.9628, 0.0363, 0.8764], ["Mg", 0.3513, 0.4444, 0.7548], ["Mg", 0.7187, 0.0486, 0.119], ["O", 0.9724, 0.908, 0.2854], ["O", 0.1718, 0.4569, 0.7742], ["Mg", 0.6324, 0.2454, 0.9312], ["Mg", 0.1532, 0.5178, 0.3198], ["O", 0.656, 0.9643, 0.7586], ["Mg", 0.0287, 0.4182, 0.1429], ["O", 0.5193, 0.784, 0.2601], ["Mg", 0.5742, 0.656, 0.7094], ["Mg", 0.9742, 0.057, 0.5653], ["Mg", 0.8445, 0.5039, 0.5932], ["Mg", 0.2337, 0.1844, 0.6616], ["Mg", 0.9154, 0.8611, 0.1358], ["Mg", 0.4669, 0.2223, 0.5531], ["O", 0.5477, 0.336, 0.8127], ["O", 0.5839, 0.3515, 0.534], ["O", 0.2337, 0.6202, 0.0021], ["O", 0.4015, 0.9405, 0.7264], ["Mg", 0.1229, 0.3342, 0.8919], ["O", 0.0731, 0.5804, 0.1794], ["O", 0.5014, 0.4328, 0.306], ["O", 0.3635, 0.7132, 0.8776], ["B", 0.3292, 0.6146, 0.9293], ["Mg", 0.7117, 0.5664, 0.1309], ["O", 0.6976, 0.5748, 0.3048], ["Mg", 0.3088, 0.9566, 0.5703], ["Mg", 0.2256, 0.2354, 0.1636], ["Mg", 0.5985, 0.3082, 0.3725], ["O", 0.7419, 0.1542, 0.8402], ["Mg", 0.8972, 0.1999, 0.8168], ["Mg", 0.3546, 0.8455, 0.298], ["O", 0.0443, 0.7902, 0.0454], ["Mg", 0.863, 0.8853, 0.4225], ["O", 0.9705, 0.1235, 0.4073], ["O", 0.8595, 0.4611, 0.1348], ["O", 0.218, 0.2386, 0.3505], ["O", 0.304, 0.8232, 0.1202], ["O", 0.027, 0.3931, 0.3092], ["O", 0.6495, 0.6484, 0.8784], ["O", 0.9591, 0.294, 0.9398], ["O", 0.6246, 0.1858, 0.0889], ["Mg", 0.0084, 0.646, 0.5042], ["B", 0.4009, 0.4218, 0.2416], ["B", 0.8792, 0.3026, 0.6283], ["O", 0.4681, 0.1558, 0.8682], ["Mg", 0.9752, 0.1401, 0.0336], ["O", 0.3158, 0.5099, 0.2395], ["O", 0.8287, 0.9656, 0.5746], ["Mg", 0.5449, 0.7699, 0.45], ["Mg", 0.0689, 0.6007, 0.8085], ["O", 0.5399, 0.6071, 0.1009], ["O", 0.1631, 0.297, 0.5443], ["O", 0.811, 0.3614, 0.7061], ["O", 0.6858, 0.4048, 0.0002], ["Mg", 0.3096, 0.8044, 0.7488], ["Mg", 0.726, 0.0966, 0.6637], ["O", 0.795, 0.7234, 0.122], ["Mg", 0.5075, 0.6051, 0.2741], ["Mg", 0.5614, 0.5214, 0.9507], ["Mg", 0.8513, 0.4268, 0.9548], ["Mg", 0.2901, 0.4644, 0.0686], ["Mg", 0.1123, 0.8468, 0.3683]]}, "run_times": ["r²SCAN and HSE06 on the channel's crystal in our DFT code (4 atoms): 11 s on 16 vCPUs (Intel Xeon).", "melt, quench and vibrations of the glass with PET-MAD, 6 runs (131 atoms): 2,729 to 3,323 s each on 4 vCPUs (AMD EPYC).", "r²SCAN relaxation of the glass in our DFT code, 6 runs (131 atoms): 112 to 210 s each on 16 vCPUs (AMD EPYC).", "levels of the glass in our DFT code, once with HSE06 and twice with dielectric-dependent PBE0, 6 runs (131 atoms): 301 to 661 s each on 16 vCPUs (AMD EPYC, Intel Xeon).", "melt and quench of the insulator on the channel with PET-MAD, 10 runs (308 atoms): 829 to 6,040 s each on 16 vCPUs (AMD EPYC, Intel Xeon).", "r²SCAN relaxation of the stack in our DFT code, 10 runs (398 atoms): 351 to 791 s each on 16 vCPUs (AMD EPYC, Intel Xeon)."]}